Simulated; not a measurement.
{"film": "amorphous InGaZnO₄", "defect": "one added H", "series": "Added H atoms in amorphous InGaZnO₄, from site to site", "method": "Plane-wave PAW DFT in our DFT code, at the one k-point (¼, ¼, ¼) and at the film's own fixed lattice. r²SCAN found the structures, with the middle of a smooth cutoff at 330 eV in the searches and then at 540 eV. HSE06, DD-PBE0 and HISS are single points at those structures, at 510 eV. DD-PBE0 has 1/ε∞ = 0.276 of exact exchange, by the film's calculated ε∞, and HISS is a double range-separated hybrid. An even number of electrons was relaxed without spin, and then tested for a lower magnetic state in r²SCAN, but in the hybrids only at saddles with a narrow gap. \"HSE06, relaxed\" is no single point, but has each structure converged again in HSE06. At each charge DFT relaxed starting structures about the site, and for a full shell that stayed there a learned potential proposed more. The lowest form at the site was taken, which needn't be the lowest in the cell. Where hops were searched, it then settled, step by step, into any lower minimum that it reaches with its electrons kept, either over less than 0.2 eV or, if that minimum is no hop away, by a way no higher than its lowest hop. Values are for the settled form unless they say otherwise. H was searched throughout one sphere, of radius 3.5 Å about an O, so its forms lie at different places. At +1 it's a hydroxyl. At −1 it was searched as H⁻ on metal, and separately as a hydroxyl beside two electrons that metals trap within 4.2 Å of the H, and a level takes the lower of those in each method unless it says otherwise. That second search mostly began by drawing two metals together as the O between them made way. It had no learned potential, hops or settling, so how fast its form arises is unknown, and charge 0 wasn't started from it. A hop moves an O or H by over 1.5 Å to another site, or changes what an H is bonded to. It keeps any trapped electrons at every minimum and saddle on its way, and in r²SCAN has a barrier back of at least 0.15 eV. Its barrier is r²SCAN's highest saddle over the start, with no zero-point energy or correction for images. Where it has several, those within 0.1 eV of that one were tested too, and some lower ones, as where its prefactor is large. Its rate adds the waiting time over any of them that lengthens the wait by a quarter or more in some method. An untested one may still be the slowest. A rate is along that one way, and counts no time in any minimum but the start. A hop's end may fall further. A single hop may be undone, so these aren't the activation energies of diffusion. Climbing-image nudged elastic bands (NEBs) ran towards the likeliest neighbouring minima. A saddle was sought at each hump, and any that converged was relaxed down both sides, until saddles, or NEBs with no hump, joined the two ends, or a few rounds had run. The lowest hops found are given, with each sort of end in turn. Rates are from harmonic transition-state theory with quantum modes and no thermal expansion, times Skodje and Truhlar's tunnelling factor for a parabolic barrier. A prefactor is one saddle's rate divided by exp(−barrier/kT), so it includes the zero-point energy, which the barrier leaves out. Every method's rate has r²SCAN's prefactor, in which any other mode within 15 cm⁻¹ of zero counts as 15. The modes are the whole cell's, at the lower cutoff. Structures and charges are r²SCAN's. In, Ga and Zn count as bonded to O within 2.65, 2.35 and 2.5 Å, and to H within 2.45, 2.2 and 2.25. A bond to O is broken or made if it passes that by 0.15 Å on both sides. Coordinates are in Å from the O, the vacant site, the H or the middle of two H.", "film's_making": "The film is modelled by 8 cubic, periodic and stoichiometric cells of 168 atoms, with no surface and no hydrogen of their own. A learned potential cooled each from a melt, at 10 K/ps from 1,900 to 700 K, at no pressure. r²SCAN relaxed the cells to zero pressure, though a cube keeps a shear stress of about 1 GPa, and aged them: it put a vacancy (neutral, and +2) or a proton at each O, or a hydride beside each metal atom, relaxed, undid that and relaxed again, and kept any form that was over 0.04 eV lower with no O–O or metal–metal bond. A wider search can still find lower ones. A sputtered or ALD film isn't made so, and its structure may differ.", "known_errors": "At 34 sites r²SCAN's search was repeated with twice the effort and another seed. Of their 50 lowest barriers, 37 stayed within 0.05 eV. The rest moved by a median of 24%, and three several-fold, mostly as the defect began in another form. At the full cutoff and with opposite finite differences, 12 hops' r²SCAN prefactors moved by 0.08 of a decade (root mean square; 20%), but the harmonic approximation itself wasn't tested. Converged again in cells eight times as large, in r²SCAN at the lower cutoff, 61 barriers moved by 0.10 eV (root mean square; 12% of their mean), and most where the defect rearranges the film widely. Nine more had saddles whose filled level lay over r²SCAN's conduction edge or within 0.3 eV of it, and at least four of those ionised. Even with their electrons kept at the defect, the nine fell by 25% on average (17% in HSE06 at those structures), and two by over 75%. At the same structures, 31 r²SCAN barriers differed in VASP by 0.05 eV (root mean square; 6%). Against the RPA at the same structures, 36 barriers of defects with H were on average 12% lower in r²SCAN, and 7 to 8% in HSE06 and DD-PBE0, while HISS's scattered by 12%. For 24 of bare vacancies, the root mean square difference was 5% in HSE06 and DD-PBE0, 10% in r²SCAN and 14% in HISS. ", "lab_check": "We found no measurement of single hops in a film, or of H⁻'s, so only H⁺'s long-range diffusion was tested. For H⁺ in crystalline In₂O₃, HSE06's diffusivity at 450 °C was 6 times the measured one, within our bar of 30 times, but its activation energy was 44% (0.21 eV) too high, which misses our bar of 25%. In amorphous InGaZnO₄, HSE06's diffusivity (a geometric mean of eight cells) was off from four measured ones by a factor of 12 (from the logarithms' root mean square), within the bar of 30, being about 12 times too low at 100 °C and 19 times too high at 400. Its activation energy was 54% (0.44 eV) over the slope through those four, which misses the bar of 25%, and the other methods' were 46 to 68% over. The search was widened after the first comparison, in which HSE06 had a factor of 14 and 61%. The four are from one study, by way of a later paper's figure, of films rich in H whose ratio we took to be 1:1:1, and don't lie on one line: deuterium's slope up to 200 °C is 0.89 eV, and H's from 300 °C is 1.29. In crystalline ZnO, where we set no bar as measured slopes disagree, HSE06's diffusivity at 300 °C was about 85 times two measured ones, which traps may lower. Models of films' anneals and transistors' drift that were built on like calculations have missed their tests against measurements.", "cell": {"atoms": "In24 Ga24 Zn24 O96", "side_Å": 12.92, "film's_density_g/cm³": 5.84}, "site": "cell 8, site 160, an O that was chosen at random, apart from its cell's others", "charges": [{"charge": "+1", "start": {"hydrogen_is": "a hydroxyl", "hydrogen": [{"nearest_O_Å": 0.995, "next_O_Å": 1.65, "between_those_O_Å": 2.63, "nearest_O's_metals": "In at 2.10 Å (6 O), In at 2.14 Å (5 O)", "Bader_charge_e": 0.62}]}, "search": "20 relaxations at neighbouring places, 22 NEBs and 30 saddles", "hops": [{"hop": "the proton moves to another O", "saddles_on_the_way": 1, "H_moves_Å": [2.9], "film's_change": {"furthest_move": "Ga by 1.41 Å", "move_over_0.5_Å": "1 Ga, 1 O and 1 Zn", "bonds_broken": "2 Ga–O and 1 Zn–O", "bonds_made": "1 Ga–O"}, "saddle": {"its_unstable_mode_moves_most": "H", "hydrogen": [{"nearest_O_Å": 1.004, "next_O_Å": 1.69, "between_those_O_Å": 2.52, "nearest_O's_metals": "Ga at 1.92 Å (5 O), Zn at 2.01 Å (4 O), Zn at 2.38 Å (4 O)", "Bader_charge_e": 0.61}], "atoms_within_3.5_Å_of_the_moving_H_xyz": "H 0.00 0.00 0.00; O -0.09 0.02 -1.00; O 0.61 -1.04 1.18; Ga 0.39 -1.83 -0.98; Zn 1.19 1.55 -1.27; O -2.21 0.00 0.92; Zn -2.44 0.35 -0.92; O 0.04 2.75 -0.21; In -1.34 -1.75 1.71; Zn -1.64 2.22 0.86; O -0.94 -2.83 -0.15; O -0.52 1.92 2.56; In 1.29 2.60 1.54; O 2.16 -2.36 -0.83; O 2.76 1.96 -0.09; In 2.25 -0.76 2.43", "imaginary_wavenumber_cm⁻¹": 86}, "end": {"hydrogen_is": "a hydroxyl", "hydrogen": [{"nearest_O_Å": 1.0, "next_O_Å": 1.72, "between_those_O_Å": 2.64, "nearest_O's_metals": "Ga at 1.86 Å (4 O), Zn at 1.96 Å (4 O)", "Bader_charge_e": 0.64}]}, "end_over_the_start_eV": {"r²SCAN": 0.06, "HSE06": 0.01, "DD-PBE0": 0.0, "HISS": -0.08, "HSE06, relaxed": 0.03}, "barrier_eV": {"r²SCAN": 0.84, "HSE06": 0.82, "DD-PBE0": 0.83, "HISS": 0.85, "HSE06, relaxed": 0.83}, "barrier's_range_across_methods": {"eV": 0.03, "percent_of_their_mean": 3}, "zero-point_change_eV": -0.01, "rates": {"100 °C": {"prefactor_THz": 13.0, "log10_of_the_rate_per_second": {"r²SCAN": 1.8, "HSE06": 2.0, "DD-PBE0": 1.9, "HISS": 1.6, "HSE06, relaxed": 1.9}, "range_in_decades": 0.4, "H's_rate_over_D's": 1.0}, "250 °C": {"prefactor_THz": 14.0, "log10_of_the_rate_per_second": {"r²SCAN": 5.0, "HSE06": 5.2, "DD-PBE0": 5.1, "HISS": 4.9, "HSE06, relaxed": 5.1}, "range_in_decades": 0.3, "H's_rate_over_D's": 1.0}, "400 °C": {"prefactor_THz": 14.0, "log10_of_the_rate_per_second": {"r²SCAN": 6.8, "HSE06": 7.0, "DD-PBE0": 6.9, "HISS": 6.8, "HSE06, relaxed": 6.9}, "range_in_decades": 0.2, "H's_rate_over_D's": 1.0}}}, {"hop": "the proton moves to another O", "saddles_on_the_way": 3, "H_moves_Å": [2.73], "film's_change": {"furthest_move": "Ga by 1.41 Å", "move_over_0.5_Å": "1 Ga, 1 O and 2 Zn", "bonds_broken": "2 Ga–O and 2 Zn–O", "bonds_made": "1 Ga–O and 1 Zn–O"}, "saddle": {"its_unstable_mode_moves_most": "H", "hydrogen": [{"nearest_O_Å": 1.202, "next_O_Å": 1.29, "between_those_O_Å": 2.43, "nearest_O's_metals": "Zn at 1.98 Å (4 O), Zn at 2.05 Å (4 O), In at 2.17 Å (6 O)", "Bader_charge_e": 0.61}], "atoms_within_3.5_Å_of_the_moving_H_xyz": "H 0.00 0.00 0.00; O -1.17 0.06 -0.28; O 1.13 -0.62 0.13; In -0.99 -1.94 0.55; Ga 1.17 -1.32 -1.65; O 0.23 2.13 1.33; Zn -1.27 0.58 -2.26; O 0.63 0.13 -2.63; Zn -0.85 2.59 -0.39; O -0.20 -2.55 -1.40; O -1.12 -1.08 2.58; Zn -3.03 0.26 0.37; Zn 0.83 1.00 2.85; In 2.99 -0.56 1.29; O 0.82 2.93 -1.47; In 2.06 2.74 0.28; Zn 1.88 1.58 -2.48; O 1.68 -0.73 2.97", "imaginary_wavenumber_cm⁻¹": 1146}, "end": {"hydrogen_is": "a hydroxyl", "hydrogen": [{"nearest_O_Å": 0.984, "next_O_Å": 1.91, "between_those_O_Å": 2.89, "nearest_O's_metals": "Zn at 1.99 Å (4 O), Zn at 2.09 Å (4 O), In at 2.16 Å (6 O)", "Bader_charge_e": 0.61}]}, "end_over_the_start_eV": {"r²SCAN": 0.43, "HSE06": 0.42, "DD-PBE0": 0.42, "HISS": 0.37, "HSE06, relaxed": 0.44}, "barrier_eV": {"r²SCAN": 0.93, "HSE06": 0.96, "DD-PBE0": 0.98, "HISS": 1.03, "HSE06, relaxed": 0.97}, "barrier's_range_across_methods": {"eV": 0.1, "percent_of_their_mean": 10}, "zero-point_change_eV": -0.12, "rates": {"100 °C": {"prefactor_THz": 770.0, "log10_of_the_rate_per_second": {"r²SCAN": 2.3, "HSE06": 1.9, "DD-PBE0": 1.6, "HISS": 1.0, "HSE06, relaxed": 1.7}, "range_in_decades": 1.4, "H's_rate_over_D's": 5.9}, "250 °C": {"prefactor_THz": 180.0, "log10_of_the_rate_per_second": {"r²SCAN": 5.3, "HSE06": 5.0, "DD-PBE0": 4.8, "HISS": 4.3, "HSE06, relaxed": 4.9}, "range_in_decades": 1.0, "H's_rate_over_D's": 3.2}, "400 °C": {"prefactor_THz": 89.0, "log10_of_the_rate_per_second": {"r²SCAN": 7.0, "HSE06": 6.8, "DD-PBE0": 6.6, "HISS": 6.2, "HSE06, relaxed": 6.7}, "range_in_decades": 0.8, "H's_rate_over_D's": 2.4}}}, {"hop": "the proton moves to another O", "saddles_on_the_way": 4, "H_moves_Å": [2.86], "film's_change": {"furthest_move": "Ga by 1.39 Å", "move_over_0.5_Å": "1 Ga, 2 O and 2 Zn", "bonds_broken": "2 Ga–O and 2 Zn–O", "bonds_made": "1 Ga–O and 1 Zn–O"}, "saddle": {"its_unstable_mode_moves_most": "H", "hydrogen": [{"nearest_O_Å": 1.194, "next_O_Å": 1.28, "between_those_O_Å": 2.46, "nearest_O's_metals": "Zn at 1.99 Å (4 O), Zn at 2.05 Å (5 O), In at 2.17 Å (5 O)", "Bader_charge_e": 0.61}], "atoms_within_3.5_Å_of_the_moving_H_xyz": "H 0.00 0.00 0.00; O -0.25 1.08 0.44; O 0.45 -1.14 -0.34; Zn 0.13 0.54 2.32; O -2.26 -0.44 -0.92; Zn -1.57 1.79 -0.96; In 1.43 2.19 -0.36; In 2.32 -1.07 0.78; Ga 0.40 -1.75 -2.16; In -1.69 -2.26 -0.04; O 0.97 -1.22 2.45; O 2.54 1.05 1.00; O -1.84 -1.55 2.04; O -0.21 -0.35 -3.15; O 0.09 2.44 -2.03; Zn 1.04 1.09 -3.12", "imaginary_wavenumber_cm⁻¹": 828}, "end": {"hydrogen_is": "a hydroxyl", "hydrogen": [{"nearest_O_Å": 1.019, "next_O_Å": 1.7, "between_those_O_Å": 2.71, "nearest_O's_metals": "Ga at 2.06 Å (5 O), Zn at 2.08 Å (4 O), In at 2.30 Å (5 O)", "Bader_charge_e": 0.63}]}, "end_over_the_start_eV": {"r²SCAN": 0.84, "HSE06": 0.87, "DD-PBE0": 0.88, "HISS": 0.87, "HSE06, relaxed": 0.88}, "barrier_eV": {"r²SCAN": 1.04, "HSE06": 1.09, "DD-PBE0": 1.12, "HISS": 1.18, "HSE06, relaxed": 1.1}, "barrier's_range_across_methods": {"eV": 0.14, "percent_of_their_mean": 13}, "zero-point_change_eV": -0.12, "other_saddles_that_slow_it": [{"over_r²SCAN's_highest_eV": {"r²SCAN": -0.06, "HSE06": -0.08, "DD-PBE0": -0.1, "HISS": -0.16}, "imaginary_wavenumber_cm⁻¹": 95, "zero-point_change_eV": -0.02, "prefactor_THz": {"100 °C": 24.0, "250 °C": 24.0, "400 °C": 24.0}}], "rates": {"100 °C": {"prefactor_THz": 330.0, "log10_of_the_rate_per_second": {"r²SCAN": 0.0, "HSE06": -0.5, "DD-PBE0": -0.8, "HISS": -1.5, "HSE06, relaxed": -0.7}, "range_in_decades": 1.5, "H's_rate_over_D's": 1.9}, "250 °C": {"prefactor_THz": 130.0, "log10_of_the_rate_per_second": {"r²SCAN": 3.7, "HSE06": 3.3, "DD-PBE0": 3.2, "HISS": 2.6, "HSE06, relaxed": 3.3}, "range_in_decades": 1.1, "H's_rate_over_D's": 1.6}, "400 °C": {"prefactor_THz": 82.0, "log10_of_the_rate_per_second": {"r²SCAN": 5.8, "HSE06": 5.5, "DD-PBE0": 5.4, "HISS": 5.0, "HSE06, relaxed": 5.4}, "range_in_decades": 0.8, "H's_rate_over_D's": 1.5}}, "notes": ["Its rates, and H's over D's (in r²SCAN), count the other saddle given too, while the barrier and the prefactor beside them are those of r²SCAN's highest alone. A height over it is from single points at both saddles, as the search left them, with spin tested only at a narrow gap. Relaxed HSE06 takes HSE06's."]}]}, {"charge": "−1", "start": {"hydrogen_is": "H on metal", "hydrogen": [{"nearest_O_Å": 2.615, "its_metals": "Zn at 1.66 Å (3 O), Zn at 1.69 Å (3 O)", "Bader_charge_e": -0.44}]}, "search": "22 relaxations at neighbouring places, 19 NEBs and 22 saddles", "ionising": "It can give electrons to the conduction band, as it becomes a hydroxyl. In r²SCAN the lowest such way found has its top 1.25 eV over the start. That is only an upper bound, and has no rate, since the band lies well over its true edge at this k-point.", "hops": [{"hop": "H moves among the metals", "saddles_on_the_way": 2, "at_the_highest": "a rearrangement on the way", "H_moves_Å": [1.58], "film's_change": {"furthest_move": "O by 1.98 Å", "move_over_0.5_Å": "3 O and 1 Zn", "bonds_broken": "1 Zn–O", "bonds_made": "2 Zn–O"}, "saddle": {"its_unstable_mode_moves_most": "O", "hydrogen": [{"nearest_O_Å": 2.506, "its_metals": "Zn at 1.68 Å (3 O), Ga at 1.89 Å (4 O)", "Bader_charge_e": -0.46}], "moving_O's_metals": "Ga at 1.78 Å (4 O), Zn at 1.86 Å (4 O)", "atoms_within_3.5_Å_of_the_moving_O_xyz": "O 0.00 0.00 0.00; Ga 0.21 -1.38 1.11; Zn 0.77 1.65 0.41; H -1.82 1.75 -0.85; Zn -2.50 0.87 0.42; Zn 2.26 -0.05 -1.79; O 1.87 1.91 -1.22; O -1.31 -2.43 1.28; O 1.89 -2.20 0.93; O 0.24 -0.93 2.93; O -0.34 2.96 1.41; O -1.30 -2.48 -1.78; O 1.87 -1.98 -1.94; O -2.49 0.27 2.29; Zn 3.14 -0.76 1.17", "imaginary_wavenumber_cm⁻¹": 133}, "end": {"hydrogen_is": "H on metal", "hydrogen": [{"nearest_O_Å": 2.47, "its_metals": "Zn at 1.64 Å (3 O), Ga at 2.07 Å (4 O)", "Bader_charge_e": -0.47}]}, "end_over_the_start_eV": {"r²SCAN": 0.58, "HSE06": 0.65, "DD-PBE0": 0.69, "HISS": 0.88}, "barrier_eV": {"r²SCAN": 0.79, "HSE06": 0.9, "DD-PBE0": 0.94, "HISS": 1.14, "HSE06, relaxed": 0.9}, "barrier's_range_across_methods": {"eV": 0.36, "percent_of_their_mean": 38}, "zero-point_change_eV": -0.07, "rates": {"100 °C": {"prefactor_THz": 28.0, "log10_of_the_rate_per_second": {"r²SCAN": 2.8, "HSE06": 1.3, "DD-PBE0": 0.8, "HISS": -2.0, "HSE06, relaxed": 1.3}, "range_in_decades": 4.8, "H's_rate_over_D's": 1.1}, "250 °C": {"prefactor_THz": 20.0, "log10_of_the_rate_per_second": {"r²SCAN": 5.7, "HSE06": 4.6, "DD-PBE0": 4.3, "HISS": 2.3, "HSE06, relaxed": 4.6}, "range_in_decades": 3.4, "H's_rate_over_D's": 1.1}, "400 °C": {"prefactor_THz": 17.0, "log10_of_the_rate_per_second": {"r²SCAN": 7.3, "HSE06": 6.5, "DD-PBE0": 6.2, "HISS": 4.7, "HSE06, relaxed": 6.5}, "range_in_decades": 2.7, "H's_rate_over_D's": 1.0}}, "notes": ["At the end, relaxing in HSE06 led to another structure, with a move of 1.5 Å, so that has no value."]}, {"hop": "H moves among the metals", "saddles_on_the_way": 2, "at_the_highest": "a rearrangement on the way", "H_moves_Å": [2.37], "film's_change": {"furthest_move": "O by 1.08 Å", "move_over_0.5_Å": "3 O, 2 Zn and 1 In", "bonds_broken": "1 In–O", "bonds_made": "1 In–O and 2 Zn–O"}, "saddle": {"its_unstable_mode_moves_most": "O", "hydrogen": [{"nearest_O_Å": 2.775, "its_metals": "In at 1.84 Å (4 O)", "Bader_charge_e": -0.45}], "moving_O's_metals": "Ga at 1.82 Å (4 O), Zn at 1.87 Å (4 O), Zn at 1.98 Å (4 O)", "atoms_within_3.5_Å_of_the_moving_O_xyz": "O 0.00 0.00 0.00; Ga -0.70 -1.66 0.23; Zn -0.11 1.68 -0.81; Zn 1.86 -0.67 -0.08; O 0.89 -2.49 -0.25; O -0.78 -1.62 2.09; O 1.48 2.43 0.37; H -1.13 -0.01 -2.90; In 0.92 -0.66 2.91; O -1.37 2.85 0.12; O 0.89 1.84 -2.43; O 2.82 -0.08 1.53; O 2.77 0.04 -1.62; Zn 1.27 -0.14 -3.02; O -2.39 -2.29 0.06; In -0.06 2.76 1.88", "imaginary_wavenumber_cm⁻¹": 76}, "end": {"hydrogen_is": "H on metal", "hydrogen": [{"nearest_O_Å": 2.631, "its_metals": "Zn at 1.84 Å (5 O), In at 1.88 Å (4 O)", "Bader_charge_e": -0.45}]}, "end_over_the_start_eV": {"r²SCAN": 0.8, "HSE06": 0.87, "DD-PBE0": 0.88, "HISS": 0.97, "HSE06, relaxed": 0.87}, "barrier_eV": {"r²SCAN": 1.0, "HSE06": 1.03, "DD-PBE0": 1.03, "HISS": 1.08}, "barrier's_range_across_methods": {"eV": 0.08, "percent_of_their_mean": 8}, "zero-point_change_eV": -0.05, "other_saddles_that_slow_it": [{"over_r²SCAN's_highest_eV": {"r²SCAN": 0.0, "HSE06": -0.01, "DD-PBE0": -0.01, "HISS": 0.0}, "imaginary_wavenumber_cm⁻¹": 72, "zero-point_change_eV": -0.06, "prefactor_THz": {"100 °C": 62.0, "250 °C": 45.0, "400 °C": 38.0}}], "rates": {"100 °C": {"prefactor_THz": 100.0, "log10_of_the_rate_per_second": {"r²SCAN": 0.1, "HSE06": -0.2, "DD-PBE0": -0.2, "HISS": -0.9}, "range_in_decades": 1.1, "H's_rate_over_D's": 1.4}, "250 °C": {"prefactor_THz": 79.0, "log10_of_the_rate_per_second": {"r²SCAN": 3.9, "HSE06": 3.6, "DD-PBE0": 3.6, "HISS": 3.1}, "range_in_decades": 0.8, "H's_rate_over_D's": 1.3}, "400 °C": {"prefactor_THz": 70.0, "log10_of_the_rate_per_second": {"r²SCAN": 5.9, "HSE06": 5.8, "DD-PBE0": 5.7, "HISS": 5.3}, "range_in_decades": 0.6, "H's_rate_over_D's": 1.2}}, "notes": ["At the saddle, relaxing in HSE06 led to another structure, with a move of 0.6 Å, so that has no value.", "Its rates, and H's over D's (in r²SCAN), count the other saddle given too, while the barrier and the prefactor beside them are those of r²SCAN's highest alone. A height over it is from single points at both saddles, as the search left them, with spin tested only at a narrow gap."]}]}], "note_on_the_runs": "A run of rough relaxations has up to four, with the time of all and the steps of the longest.", "run_times": ["rough r²SCAN relaxations of a search, in our DFT code, 6 runs (169 atoms): 272 to 544 s each on 8 vCPUs (AMD EPYC).", "rough r²SCAN relaxations of a search, in our DFT code, 5 runs (169 atoms): 443 to 846 s each on 4 vCPUs (AMD EPYC, Intel Xeon).", "rough r²SCAN bands, with their saddles and descents, in our DFT code, 41 runs (169 atoms): 125 to 2,410 s each on 8 vCPUs (AMD EPYC, Intel Xeon).", "r²SCAN saddle search and single point, in our DFT code, 6 runs (169 atoms): 238 to 548 s each on 8 vCPUs (AMD EPYC, Intel Xeon).", "single points in HSE06, DD-PBE0, HISS, with the search for lower states, in our DFT code, 6 runs (169 atoms): 45 to 73 s each on one H100.", "HSE06 saddle search and single point, in our DFT code, 3 runs (169 atoms): 32 to 35 s each on one H100.", "r²SCAN relaxation and single point, in our DFT code, 5 runs (169 atoms): 184 to 399 s each on 8 vCPUs (AMD EPYC, Intel Xeon).", "HSE06 relaxation and single point, in our DFT code, 3 runs (169 atoms): 24 to 30 s each on one H100.", "the whole cell's rough r²SCAN force constants, by finite differences, in our DFT code, 7 runs (169 atoms): 195 to 237 s each on one H100.", "single points in HSE06, DD-PBE0, HISS, with the search for lower states, in our DFT code, 4 runs (169 atoms): 38 to 51 s each on one H200.", "HSE06 saddle search and single point, in our DFT code, 2 runs (169 atoms): 35 to 58 s each on one H200.", "HSE06 relaxation and single point, in our DFT code, 2 runs (169 atoms): 32 to 36 s each on one H200.", "the whole cell's rough r²SCAN force constants, by finite differences, in our DFT code, 3 runs (169 atoms): 171 to 173 s each on one H200.", "single points in r²SCAN, HSE06, DD-PBE0, HISS, with the search for lower states, in our DFT code, 6 runs (169 atoms): 44 to 80 s each on one H100."]}